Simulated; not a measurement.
{"formula": "Rb2TlIrCl6", "space_group": "Pmmn", "property": "electric field gradients and quadrupole couplings", "method": {"name": "r²SCAN+rVV10", "program": "dft", "known_error": "These runs use's own PAW data, which differ from the ground state's."}, "notes": ["The gradients are for atoms at rest. Vzz is the tensor's principal value of largest size. A coupling is the size of eQVzz/h, for the isotope's tabulated quadrupole moment Q (Stone, IAEA, INDC(NDS)-0833, 2021). A site's number counts its element's sites in the structure's order.", "Spin–orbit coupling is left out, which can move the gradients at and beside Tl and Ir. In our tests it moved some heavy elements' by next to nothing, and Bi's in Bi₂Se₃ by over half.", "We haven't compared a gradient at Tl with measurement, so the known error doesn't cover it.", "The remaining notes are on the crystal's structure and ground state.", "In our tests on compounds of Rh, Ir, Pd, Pt or Au with oxygen or a halogen, the gap in r²SCAN+rVV10 was typically 30 to 50% narrower than HSE06's, which may itself be too wide.", "With spin–orbit coupling a gap in r²SCAN+rVV10 is usually too narrow, so it needn't be nearer the real one than the gap without."], "values": {"sites": {"Rb": {"Vzz_1e21_V_per_m2": 1.33, "asymmetry": 0.27, "isotope": "87Rb", "quadrupole_coupling_size_MHz": 4.28, "highest_NQR_line_MHz": 2.16}, "Tl": {"Vzz_1e21_V_per_m2": 1.75, "asymmetry": 0.26}, "Ir": {"Vzz_1e21_V_per_m2": 0.4, "asymmetry": 0.05, "Vzz_axis": "along c", "isotope": "191Ir", "quadrupole_coupling_size_MHz": 7.87, "highest_NQR_line_MHz": 3.93}, "Cl1": {"Vzz_1e21_V_per_m2": 19.4, "asymmetry": 0.03, "isotope": "35Cl", "quadrupole_coupling_size_MHz": 38.2, "highest_NQR_line_MHz": 19.1}, "Cl2": {"Vzz_1e21_V_per_m2": 19.8, "asymmetry": 0.01, "isotope": "35Cl", "quadrupole_coupling_size_MHz": 39.1, "highest_NQR_line_MHz": 19.5}, "Cl3": {"Vzz_1e21_V_per_m2": 19.2, "asymmetry": 0.02, "isotope": "35Cl", "quadrupole_coupling_size_MHz": 37.9, "highest_NQR_line_MHz": 19.0}}}, "structure": {"origin_choice": 2, "cell": {"a": 7.2, "b": 10.495, "c": 7.765}, "sites": [["Rb", "4e", 0.25, 0.0147, 0.2198], ["Tl", "2a", 0.25, 0.25, 0.7153], ["Ir", "2b", 0.25, 0.75, 0.7798], ["Cl", "4e", 0.25, 0.5262, 0.781], ["Cl", "4f", 0.5196, 0.25, 0.4342], ["Cl", "4f", 0.5199, 0.25, 0.0049]], "relaxed_in": "r²SCAN+rVV10", "starting_structure": "a calculated one from the Alexandria database"}, "ground_state": {"method": "r²SCAN+rVV10", "program": "dft", "energy_above_hull_meV_per_atom": 37, "magnetic_order": "none"}, "notes_on_the_results": {"notes": ["By Löwdin's projections in the DFT code, Ir's d orbitals hold 7.68 electrons, and dxy + dx²−y² − (dxz + dyz)/2 − dz² is +0.01, with z along the axis of Vzz. These counts move charge from anions to cations, so they compare only between sites with like neighbours, and to about 0.03 electron. A positive imbalance makes Vzz more positive, but uneven p orbitals, which aren't counted, often outweigh it.", "The gradient at Ir is less sure than the known error says."]}, "run_times": {"this_property": ["r²SCAN+rVV10 single point with electric field gradients (20 atoms, 72 k-points): 37 s on 4 vCPUs (Intel Xeon).", "r²SCAN+rVV10 single point (20 atoms, 72 k-points): 12 s on 16 vCPUs (Intel Xeon).", "Together these used 5.7 vCPU-minutes."]}}